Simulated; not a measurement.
{"step": "CCHCHCHCHC* → CCHCHCHCC* + H*", "face": "TiSi(210)", "about": "Part of a network of reactions for the thermal atomic layer deposition of TiSi on itself. The slab was cut from the crystal at rev-vdW-DF2's lattice (a = 6.520, b = 3.632, c = 4.994 Å), and is 8.2 Å thick, with its lowest 56% of atoms held and Si outermost. In rev-vdW-DF2 it had the lowest surface energy of 38 endings of 9 low-index faces that aren't polar, each in its smallest cell, at chemical potentials midway between those of the film's equilibria with its two neighbouring solids. In rev-vdW-DF2's tests of this slab with Cl, CO and an adatom, a finer k-mesh than the energies' moved an energy of adsorption by up to 0.005 eV (0.3%), a wider cell (where the site was the same) by 0.006 eV (0.4%), and more held layers by 0.03 eV (1.6%), where the percentages are of those energies' mean size.", "method": "Plane-wave PAW DFT in our DFT code. rev-vdW-DF2 made the structures and vibrations, from starts that learned potentials proposed, and r²SCAN+rVV10, optB88-vdW and RPBE are single points on those structures. optB88-vdW is close kin to rev-vdW-DF2, so their agreement shows little, and RPBE has no dispersion, so it binds large fragments too weakly. A star marks what is adsorbed. Each fragment is alone in its cell on a clean face, where a film that grows is crowded and rough. Energies are electronic, with no zero-point energy unless they say so. The slab is Ti32Si32, with its lowest 36 atoms held, in a cell of 0.97 nm² by 25 Å, with a dipole correction. Its k-mesh is 2×2 shifted for structures and 3×3 shifted for energies, which are extrapolated from a Gaussian smearing of 0.2 eV. Each energy had a search for lower electronic states. rev-vdW-DF2's also tested for a magnet, and the other methods have spin only where it found one. Wavenumbers are with the slab held still, so by the reduced mass the stretch of a bond to one of its atoms is too low, by up to about half where that atom is much the lighter. Reactants and products are each at their lowest found, and apart, from runs that aren't among those timed here. Atoms count as bonded within 1.22 times the sum of their covalent radii plus 0.1 Å, and hollows of different stacking aren't told apart.", "search": "The learned potential PET-MAD began 18 scans and 40 guesses with the bonds half made, and refined the lowest, which it also tried at 24 other places. Another learned potential climbed from 32 copies of the lowest tops. DFT tried 3 of the lowest paths, and a lower one may exist. Moves between sites and conformers are taken to be faster than the step. One calculator jumped between all these structures, which is the likely cause of any warning on its trajectory's energy.", "known_errors": ["Against 15 barriers of small molecules on Ru, Rh, Ir and NiAl, derived from measurements (three are those of functionals that match molecular beams, one of them RPBE), the mean absolute error was 0.41 eV (46% of the mean size) in rev-vdW-DF2, 0.50 (55%) in r²SCAN+rVV10, 0.35 (39%) in optB88-vdW and 0.16 (18%) in RPBE. On average rev-vdW-DF2 put the 7 from the gas 0.56 eV (77%) too low, the 5 splittings on the surface 0.29 eV (31%) too low and the 3 recombinations 0.28 eV (22%) too high. In rev-vdW-DF2, 29 differences between them of over 0.2 eV (0.87 on average) were 58% off, and 86% had the right sign. So rev-vdW-DF2 missed our pass mark (0.2 eV and 25%, with differences under 50% off and 85% right in sign). RPBE met it. Trends between faces are barely tested. No measured case had a halogen, a precursor or a large ligand, or was on Mo or a silicide.", "A random 162 steps were searched again on PET-MAD alone, about three times as hard and from another seed. In rev-vdW-DF2 its top was over 0.1 eV lower (about 14% of a typical barrier) in 24, and that much higher in 11. Only 10 of the lower ones were converged saddles that lead to the products, and those were at most 0.5 eV lower.", "As a test of the program alone, VASP made r²SCAN+rVV10 single points on the same structures for 1099 steps of smaller fragments without spin. Its barriers differed from our DFT code's by a mean 0.004 eV (0.6% of their mean size), and by at most 0.03."], "outcome": "The top is a saddle that was converged on DFT's forces, with a negative curvature along its mode. DFT relaxations from its two sides gave the structures before and after it. Those could stop at 0.05 eV/Å, so either may be a shelf and no true minimum.", "top_above_the_reactants_eV": {"rev-vdW-DF2": 1.33, "r²SCAN+rVV10": 1.43, "optB88-vdW": 1.41, "RPBE": 1.41, "range": "0.10 eV, 7% of their mean size (0.10 eV without RPBE)"}, "reaction_energy_eV": {"rev-vdW-DF2": 0.48, "r²SCAN+rVV10": 0.55, "optB88-vdW": 0.51, "RPBE": 0.61, "range": "0.13 eV, 24% of their mean size (0.07 eV without RPBE)", "signs": "agree"}, "rates": {"about": "By transition-state theory, at kT/h over the highest in free energy of the top and the two sides, with no tunnelling, diffusion or count of equivalent paths. Where two fragments meet, a constant is per site, and is to be multiplied by both coverages. The adsorbate's atoms vibrate harmonically on a rigid slab, with imaginary modes and those under 50 cm⁻¹ raised to that, which understates the entropy of what is loosely bound.", "°C": [200, 300, 400], "forward": {"rev-vdW-DF2_zero_point_change_to_the_top_eV": -0.19, "rev-vdW-DF2_prefactor_over_the_top_at_300_°C_per_s": "1.1e+13", "log10_rate_constant_per_s": {"rev-vdW-DF2": [0.8, 3.0, 4.6], "r²SCAN+rVV10": [-0.2, 2.2, 3.9], "optB88-vdW": [0.0, 2.3, 4.0], "RPBE": [0.0, 2.3, 4.0], "range": [1.0, 0.8, 0.7], "range_without_RPBE": [1.0, 0.8, 0.7]}}, "backward": {"rev-vdW-DF2_zero_point_change_to_the_top_eV": -0.07, "rev-vdW-DF2_prefactor_over_the_top_at_300_°C_per_s": "1.3e+13", "log10_rate_constant_per_s": {"rev-vdW-DF2": [4.6, 6.2, 7.3], "r²SCAN+rVV10": [4.4, 6.0, 7.1], "optB88-vdW": [4.1, 5.8, 6.9], "RPBE": [5.2, 6.7, 7.7], "range": [1.1, 0.9, 0.8], "range_without_RPBE": [0.5, 0.4, 0.4]}}}, "in_rev-vdW-DF2": {"apart": {"CCHCHCHCHC*": "C to 1 Si and 2 Ti (×2); C to 1 Ti (×3)", "CCHCHCHCC*": "C to 1 Si and 2 Ti (×2); C to 2 Ti; C to 1 Ti (×3)", "H*": "H to 1 Si and 2 Ti"}, "along_the_path": {"before": {"eV_against_the_top_on_the_structures_mesh": -1.33, "parting_C8–H9_Å": 1.1, "bonded": "C to 1 Si and 2 Ti (×2); C to 1 Ti (×3)"}, "top": {"eV_against_the_top_on_the_structures_mesh": 0.0, "parting_C8–H9_Å": 1.63, "bonded": "C to 1 Si and 2 Ti (×2); C to 1 Ti (×3); C to 1 Si and 1 Ti; H to 1 Ti"}, "after": {"eV_against_the_top_on_the_structures_mesh": -0.37, "parting_C8–H9_Å": 2.41, "bonded": "C to 1 Si and 2 Ti (×2); C to 1 Ti (×3); C to 1 Si and 1 Ti; H to 1 Si and 2 Ti"}}, "at_the_top": {"bonds_to_the_slab_Å": {"C1–Si(s)": [1.84], "C1–Ti(s)": [2.08, 2.22], "C2–Ti(s)": [2.36], "C4–Ti(s)": [2.45], "C6–Ti(s)": [2.5], "C8–Ti(s)": [2.12], "C8–Si(s)": [2.34], "H9–Ti(s)": [1.83], "C10–Si(s)": [1.93], "C10–Ti(s)": [2.05, 2.31]}, "own_bonds_Å": {"C1–C2": 1.41, "C2–C4": 1.41, "C4–C6": 1.41, "C6–C8": 1.43, "C8–C10": 1.39}, "bader_charge_e": -3.21, "bader_charges_e": {"C1": -1.32, "C2": -0.09, "C4": -0.09, "C6": -0.1, "C8": -0.4, "C10": -1.11}, "work_function_eV": {"clean": 4.59, "with_it": 4.41}, "d_band_centre_of_the_bonded_atoms_when_clean_eV": 1.05, "largest_move_of_a_slab_atom_Å": 0.29, "wavenumbers_cm-1": "1023i 148 186 240 292 333 344 382 436 476 510 514 572 609 744 815 836 870 901 1035 1177 1231 1340 1392 1429 1448 1490 3007 3031 3067", "structure_Å": "C1 0.00 0.00 0.77; C2 -0.90 -0.29 1.82; H3 -0.95 -1.31 2.21; C4 -1.87 0.61 2.30; H5 -2.66 0.20 2.94; C6 -2.06 1.94 1.87; H7 -3.04 2.38 2.10; C8 -1.18 2.81 1.16; H9 -2.28 3.93 0.72; C10 0.13 3.20 0.92; Ti(s) 1.00 -0.93 -0.79; Ti(s) -1.96 0.47 -0.14; Si(s) 0.36 1.58 -0.10; Ti(s) -1.35 3.58 -0.81; Ti(s) 1.74 3.72 -0.25"}}, "run_times": ["a search for a fragment's poses with the learned potential PET-MAD (74 atoms): 779 s on 16 vCPUs (Intel Xeon).", "a search for a step's saddles with the learned potential PET-MAD (74 atoms): 405 s on 16 vCPUs (AMD EPYC).", "rev-vdW-DF2 search for a saddle and its ends in our DFT code, with the learned potential PET-MAD choosing the steps, 2 runs (74 atoms): 386 to 715 s each on 16 vCPUs (AMD EPYC, Intel Xeon).", "rev-vdW-DF2 relaxation of a slab in our DFT code (64 atoms): 52 s on 16 vCPUs (Intel Xeon).", "rev-vdW-DF2 single point on a slab in our DFT code, with a search for lower electronic states, 3 runs (64 to 74 atoms): 60 to 387 s each on 16 vCPUs (AMD EPYC, Intel Xeon).", "r²SCAN+rVV10 single point on a slab in our DFT code, with a search for lower electronic states, 2 runs (64 to 74 atoms): 201 to 346 s each on 16 vCPUs (Intel Xeon).", "optB88-vdW single point on a slab in our DFT code, with a search for lower electronic states, 2 runs (64 to 74 atoms): 48 to 72 s each on 16 vCPUs (AMD EPYC, Intel Xeon).", "RPBE single point on a slab in our DFT code, with a search for lower electronic states, 2 runs (64 to 74 atoms): 32 to 54 s each on 16 vCPUs (Intel Xeon).", "searches for saddles and their ends with a learned potential, and not DFT (74 atoms): 16 s on one shared H100.", "rev-vdW-DF2 force constants of an adsorbate by finite differences in our DFT code, 2 runs (74 atoms): 451 to 561 s each on 16 vCPUs (Intel Xeon)."]}